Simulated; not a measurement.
{"step": "CH3NC(CH3)(O)NCH3* → CH3NC(CH3)O* + CH3N*", "face": "Rh(111)", "about": "Part of a network of reactions for the thermal atomic layer deposition of Rh on itself. The slab was cut from the crystal at rev-vdW-DF2's lattice (a = 3.811 Å), and is 6.6 Å thick, with its lowest 50% of atoms held. In rev-vdW-DF2's tests of this slab with Cl, CO and an adatom, a finer k-mesh than the energies' moved an energy of adsorption by up to 0.01 eV (0.6%), a wider cell (where the site was the same) by 0.04 eV (2.1%), and more held layers by 0.06 eV (3.0%), where the percentages are of those energies' mean size. The clean slab has no moment in rev-vdW-DF2, but r²SCAN+rVV10 has a magnetic state that is 3 meV an atom lower, which isn't used.", "method": "Plane-wave PAW DFT in our DFT code. rev-vdW-DF2 made the structures and vibrations, from starts that learned potentials proposed, and r²SCAN+rVV10, optB88-vdW and RPBE are single points on those structures. optB88-vdW is close kin to rev-vdW-DF2, so their agreement shows little, and RPBE has no dispersion, so it binds large fragments too weakly. A star marks what is adsorbed. Each fragment is alone in its cell on a clean face, where a film that grows is crowded and rough. Energies are electronic, with no zero-point energy unless they say so. The slab is Rh64, with its lowest 32 atoms held, in a cell of 1.01 nm² by 25 Å, with a dipole correction. Its k-mesh is 2×2 shifted for structures and 3×3 shifted for energies, which are extrapolated from a Gaussian smearing of 0.2 eV. Each energy had a search for lower electronic states. rev-vdW-DF2's also tested for a magnet, and the other methods have spin only where it found one. Wavenumbers are with the slab held still, so by the reduced mass the stretch of a bond to one of its atoms is too low, by up to about half where that atom is much the lighter. Reactants and products are each at their lowest found, and apart, from runs that aren't among those timed here. Atoms count as bonded within 1.22 times the sum of their covalent radii plus 0.1 Å, and hollows of different stacking aren't told apart.", "search": "The learned potential PET-MAD began 18 scans and 40 guesses with the bonds half made, and refined the lowest, which it also tried at 24 other places. Another learned potential climbed from 32 copies of the lowest tops. DFT tried 2 of the lowest paths, and a lower one may exist. Moves between sites and conformers are taken to be faster than the step. One calculator jumped between all these structures, which is the likely cause of any warning on its trajectory's energy.", "known_errors": ["Against 15 barriers of small molecules on Ru, Rh, Ir and NiAl, derived from measurements (three are those of functionals that match molecular beams, one of them RPBE), the mean absolute error was 0.41 eV (46% of the mean size) in rev-vdW-DF2, 0.50 (55%) in r²SCAN+rVV10, 0.35 (39%) in optB88-vdW and 0.16 (18%) in RPBE. On average rev-vdW-DF2 put the 7 from the gas 0.56 eV (77%) too low, the 5 splittings on the surface 0.29 eV (31%) too low and the 3 recombinations 0.28 eV (22%) too high. In rev-vdW-DF2, 29 differences between them of over 0.2 eV (0.87 on average) were 58% off, and 86% had the right sign. So rev-vdW-DF2 missed our pass mark (0.2 eV and 25%, with differences under 50% off and 85% right in sign). RPBE met it. Trends between faces are barely tested. No measured case had a halogen, a precursor or a large ligand, or was on Mo or a silicide.", "A random 162 steps were searched again on PET-MAD alone, about three times as hard and from another seed. In rev-vdW-DF2 its top was over 0.1 eV lower (about 14% of a typical barrier) in 24, and that much higher in 11. Only 10 of the lower ones were converged saddles that lead to the products, and those were at most 0.5 eV lower.", "As a test of the program alone, VASP made r²SCAN+rVV10 single points on the same structures for 1099 steps of smaller fragments without spin. Its barriers differed from our DFT code's by a mean 0.004 eV (0.6% of their mean size), and by at most 0.03."], "outcome": "The top is a saddle that was converged on DFT's forces, with a negative curvature along its mode. DFT relaxations from its two sides gave the structures before and after it. Those could stop at 0.05 eV/Å, so either may be a shelf and no true minimum.", "top_above_the_reactants_eV": {"rev-vdW-DF2": 0.27, "r²SCAN+rVV10": 0.29, "optB88-vdW": 0.24, "RPBE": 0.22, "range": "0.07 eV, 27% of their mean size (0.05 eV without RPBE)"}, "reaction_energy_eV": {"rev-vdW-DF2": -1.69, "r²SCAN+rVV10": -1.69, "optB88-vdW": -1.75, "RPBE": -2.16, "range": "0.47 eV, 26% of their mean size (0.06 eV without RPBE)", "signs": "agree"}, "rates": {"about": "By transition-state theory, at kT/h over the highest in free energy of the top and the two sides, with no tunnelling, diffusion or count of equivalent paths. Where two fragments meet, a constant is per site, and is to be multiplied by both coverages. The adsorbate's atoms vibrate harmonically on a rigid slab, with imaginary modes and those under 50 cm⁻¹ raised to that, which understates the entropy of what is loosely bound.", "°C": [200, 300, 400], "forward": {"rev-vdW-DF2_zero_point_change_to_the_top_eV": -0.08, "rev-vdW-DF2_prefactor_over_the_top_at_300_°C_per_s": "2.9e+13", "log10_rate_constant_per_s": {"rev-vdW-DF2": [11.3, 11.7, 12.1], "r²SCAN+rVV10": [11.1, 11.6, 11.9], "optB88-vdW": [11.6, 12.0, 12.3], "RPBE": [11.8, 12.2, 12.4], "range": [0.7, 0.6, 0.5], "range_without_RPBE": [0.5, 0.4, 0.4]}}, "backward": {"rev-vdW-DF2_zero_point_change_to_the_top_eV": -0.06, "rev-vdW-DF2_prefactor_over_the_top_at_300_°C_per_s": "1.6e+11", "log10_rate_constant_per_s": {"rev-vdW-DF2": [-9.0, -5.5, -3.0], "r²SCAN+rVV10": [-9.3, -5.7, -3.2], "optB88-vdW": [-9.3, -5.8, -3.2], "RPBE": [-13.5, -9.2, -6.2], "range": [4.5, 3.7, 3.2], "range_without_RPBE": [0.3, 0.3, 0.2]}}}, "in_rev-vdW-DF2": {"apart": {"CH3NC(CH3)(O)NCH3*": "N to 2 Rh (×2); O to 1 Rh", "CH3N*": "N to 3 Rh", "CH3NC(CH3)O*": "N to 1 Rh; O to 1 Rh"}, "along_the_path": {"before": {"eV_against_the_top_on_the_structures_mesh": -0.27, "parting_N5–C6_Å": 1.56, "bonded": "N to 2 Rh (×2); O to 1 Rh"}, "top": {"eV_against_the_top_on_the_structures_mesh": 0.0, "parting_N5–C6_Å": 2.08, "bonded": "N to 2 Rh (×2); O to 1 Rh"}, "after": {"eV_against_the_top_on_the_structures_mesh": -1.69, "parting_N5–C6_Å": 3.44, "bonded": "N to 3 Rh; O to 1 Rh; N to 2 Rh"}}, "at_the_top": {"bonds_to_the_slab_Å": {"N5–Rh(s)": [1.99, 2.06], "O11–Rh(s)": [2.03], "N12–Rh(s)": [2.12, 2.16]}, "own_bonds_Å": {"C1–N5": 1.45, "C6–C7": 1.51, "C6–O11": 1.28, "C6–N12": 1.45, "N12–C13": 1.47}, "bader_charge_e": -0.81, "bader_charges_e": {"C1": 0.31, "N5": -0.8, "C6": 1.14, "C7": 0.03, "O11": -1.07, "N12": -0.9, "C13": 0.3}, "work_function_eV": {"clean": 5.43, "with_it": 4.14}, "d_band_centre_of_the_bonded_atoms_when_clean_eV": -1.77, "largest_move_of_a_slab_atom_Å": 0.26, "wavenumbers_cm-1": "308i 101 123 133 167 183 195 211 238 265 277 298 346 371 384 425 539 555 583 730 962 983 986 1034 1034 1049 1065 1086 1160 1338 1346 1364 1377 1380 1390 1402 1419 1433 1437 2621 2835 2900 2929 2949 2956 2978 3027 3067", "structure_Å": "C1 0.00 0.00 2.60; H2 0.22 -0.99 2.11; H3 -0.96 -0.13 3.13; H4 0.81 0.16 3.34; N5 -0.04 1.13 1.69; C6 -0.92 2.82 2.51; C7 -0.81 2.67 4.00; H8 0.26 2.75 4.26; H9 -1.34 3.51 4.49; H10 -1.21 1.73 4.39; O11 -0.18 3.73 2.01; N12 -2.17 2.52 1.84; C13 -3.21 1.99 2.73; H14 -4.15 1.82 2.15; H15 -2.93 1.02 3.18; H16 -3.45 2.72 3.52; Rh(s) -1.51 1.27 0.26; Rh(s) 1.20 1.30 0.14; Rh(s) -0.11 3.73 -0.02; Rh(s) -2.84 3.62 0.11"}}, "run_times": ["a search for a fragment's poses with the learned potential PET-MAD (80 atoms): 590 s on 16 vCPUs (AMD EPYC).", "a search for a step's saddles with the learned potential PET-MAD (80 atoms): 533 s on 16 vCPUs (AMD EPYC).", "rev-vdW-DF2 search for a saddle and its ends in our DFT code, with the learned potential PET-MAD choosing the steps (80 atoms): 506 s on 16 vCPUs (AMD EPYC).", "rev-vdW-DF2 relaxation of a slab in our DFT code (64 atoms): 27 s on 16 vCPUs (AMD EPYC).", "rev-vdW-DF2 single point on a slab in our DFT code, with a search for lower electronic states, 3 runs (64 to 80 atoms): 18 to 283 s each on 16 vCPUs (AMD EPYC).", "r²SCAN+rVV10 single point on a slab in our DFT code, with a search for lower electronic states, 2 runs (64 to 80 atoms): 101 to 251 s each on 16 vCPUs (AMD EPYC, Intel Xeon).", "optB88-vdW single point on a slab in our DFT code, with a search for lower electronic states, 2 runs (64 to 80 atoms): 40 to 53 s each on 16 vCPUs (AMD EPYC).", "RPBE single point on a slab in our DFT code, with a search for lower electronic states, 2 runs (64 to 80 atoms): 29 to 107 s each on 16 vCPUs (AMD EPYC, Intel Xeon).", "searches for saddles and their ends with a learned potential, and not DFT (80 atoms): 23 s on one shared H100.", "rev-vdW-DF2 force constants of an adsorbate by finite differences in our DFT code, 3 runs (80 atoms): 608 to 2,248 s each on 16 vCPUs (AMD EPYC, Intel Xeon)."]}